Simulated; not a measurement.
{"formula": "Mg8Ir2Bi3", "space_group": "Cmmm", "property": "Mössbauer parameters", "of": {"nucleus": "193Ir"}, "method": {"name": "r²SCAN", "program": "dft", "known_error": "These runs use's own PAW data, which differ from the ground state's."}, "notes": ["Spin–orbit coupling is left out, which can move the gradients at and beside Ir and Bi. In our tests it moved some heavy elements' by next to nothing, and Bi's in Bi₂Se₃ by over half."], "values": {"sites": {"Ir": {"isomer_shift_mm_per_s": 0.5, "quadrupole_splitting_mm_per_s": 1.24, "Vzz_1e21_V_per_m2": 8.05, "asymmetry": 0.06, "Vzz_axis": "along b"}}}, "structure": {"cell": {"a": 9.099, "b": 13.946, "c": 4.701}, "sites": [["Mg", "4i", 0, 0.1826, 0], ["Mg", "4i", 0, 0.376, 0], ["Mg", "8q", 0.214, 0.1497, 0.5], ["Ir", "4j", 0, 0.2856, 0.5], ["Bi", "2c", 0.5, 0, 0.5], ["Bi", "4g", 0.1775, 0, 0]], "relaxed_in": "r²SCAN", "starting_structure": "a calculated one from the Alexandria database"}, "ground_state": {"method": "r²SCAN", "program": "dft", "energy_above_hull_meV_per_atom": 125, "magnetic_order": "none"}, "notes_on_the_results": {"notes": ["The parameters are for atoms at rest. Velocities are for the γ ray of 73 keV. The splitting has the sign of eQVzz, for the ground level's tabulated quadrupole moment Q of +751 mb (Stone, IAEA, INDC(NDS)-0833, 2021).", "By Löwdin's projections in the DFT code, Ir's d orbitals hold 8.85 electrons, and dxy + dx²−y² − (dxz + dyz)/2 − dz² is +0.14, with z along the axis of Vzz. These counts move charge from anions to cations, so they compare only between sites with like neighbours, and to about 0.03 electron. A positive imbalance makes Vzz more positive, but uneven p orbitals, which aren't counted, often outweigh it.", "The isomer shift is against Ir metal, from the density at the nucleus by a straight line that is fitted to the measured shifts of 7 sites. So few sites make the known error itself unsure, and five of them are complex ions, which we calculated in salts of our own choice.", "The remaining notes are on the crystal's structure and ground state.", "Spin–orbit coupling takes the ground state's density of states at the Fermi level from 0.34 to 0.41 per eV per atom."]}, "run_times": {"this_property": ["r²SCAN single point with electric field gradients (13 atoms, 672 k-points): 2.6 min on 4 vCPUs (Intel Xeon).", "r²SCAN single point with electric field gradients on a coarser k-mesh as a check (13 atoms, 288 k-points): 56 s on 4 vCPUs (Intel Xeon).", "r²SCAN single point (13 atoms, 288 k-points): 27 s on 16 vCPUs (Intel Xeon).", "Together these used 22 vCPU-minutes."]}}